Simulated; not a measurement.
{"formula": "SrTi(PO4)2", "space_group": "C2/c", "property": "orbital make-up of the electronic states", "method": {"name": "r²SCAN, with Löwdin's projections of the states", "program": "our DFT code", "known_error": "In our tests on 61 crystals, our DFT code and VASP agreed within 0.05 eV on a centre and 1 point on a share nine times in ten, but another choice of orbitals often changes a share by 10 to 60% of itself, and typically moves a centre by 0.1 eV, or by 0.3 for an early metal's d and 0.7 for a metal's p."}, "notes": ["Our DFT code projects the states on free atoms' orbitals, made orthogonal by Löwdin's method, and our own script averages over energy, so counts and shares are approximate.", "A shell's centre is the mean energy of the middle 80% of its filled states, over all its element's atoms, and its marks are the means around their 10% and 90% points. Its count includes its share of the bonds, so a formally empty shell has one too.", "What a shell has below the lowest energy that is counted, as in the 2s bands of N, O and F, is left out, so its count can be short.", "Energies are from the valence-band top, and states are counted down to −12 eV. A shell may have gaps between its marks, so its centre is a mean and needn't be a level. Weight in a distant band can pull a mark far out, and the centre too.", "The shares of the highest filled and the lowest empty state are means over any states that are degenerate with them. Those within 0.3 eV can differ, since a flatter band nearby can outweigh that state.", "The rest of the states lies in shells that aren't named, such as most elements' outer s, or in no orbital, as between the atoms. Most metals' empty p shells aren't projected on, so their neighbours' counts and shares take in part of that weight.", "The empty d shell of Sr is projected on for the shares, and not for the counts.", "The d shell of Sr is wide enough to take in part of the neighbours' states, so its weight in the filled states can be too high.", "The remaining notes are on the crystal's structure and ground state.", "In a wide-gap oxide of Ti, V, Nb, Ta, Mo or W, the gap in r²SCAN is typically 0 to 15% below the measured edge of absorption, by our tests."], "structure": {"cell": {"a": 16.503, "b": 5.185, "c": 8.155, "beta": 116.66}, "sites": [["Sr", "4e", 0, 0.6837, 0.25], ["Ti", "4c", 0.25, 0.25, 0], ["P", "8f", 0.1422, 0.2375, 0.2559], ["O", "8f", 0.0482, 0.2826, 0.1037], ["O", "8f", 0.1455, 0.0227, 0.8525], ["O", "8f", 0.1654, 0.4591, 0.3986], ["O", "8f", 0.2164, 0.2307, 0.1916]], "relaxed_in": "r²SCAN", "starting_structure": "a measured one from the Crystallography Open Database"}, "values": {"filled_shells": {"Ti 3d": {"electrons_per_atom": 1.9, "centre_eV": -3.77, "lower_mark_eV": -7.1, "upper_mark_eV": -0.9}, "P 3p": {"electrons_per_atom": 1.0, "centre_eV": -4.83, "lower_mark_eV": -6.1, "upper_mark_eV": -2.2}, "O 2p": {"electrons_per_atom": 5.0, "centre_eV": -2.59, "lower_mark_eV": -6.0, "upper_mark_eV": -0.4}}, "shares_within_0.3_eV_of_the_valence_band_top_percent": {"O 2p": 97, "Sr 4d": 1, "Ti 3d": 1, "the rest": 1}, "shares_within_0.3_eV_of_the_conduction_band_bottom_percent": {"Ti 3d": 84, "O 2p": 11, "P 3p": 2, "the rest": 3}, "shares_of_the_highest_filled_state_percent": {"O 2p": 97, "Ti 3d": 1, "the rest": 2}, "shares_of_the_lowest_empty_state_percent": {"Ti 3d": 87, "O 2p": 6, "P 3p": 3, "the rest": 3}}, "ground_state": {"method": "r²SCAN", "program": "our DFT code", "energy_above_hull_meV_per_atom": 0, "magnetic_order": "none"}, "run_times": {"this_property": ["Our DFT code, r²SCAN single point with density of states, 2 runs (24 atoms, 100 k-points, 1,152-point k-mesh for the density of states): 37 s each on 16 vCPUs (AMD EPYC).", "Of these, the runs added for the analysis of the shells used 9.9 vCPU-minutes.", "Of these, the runs added for the analysis of the band edges used 9.9 vCPU-minutes."]}}